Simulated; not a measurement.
{"formula": "CeZr2N4", "space_group": "R-3m", "property": "Bader charges", "method": {"name": "r²SCAN, with Bader's analysis of the density", "program": "our DFT code", "known_error": "In our tests on over 100 crystals, our DFT code's and VASP's mean charges of an element differed by 0.01 e in the median, and by about 0.3 e at most, in perchlorates, where our DFT code's match a calculation with all the electrons."}, "notes": ["A Bader charge is not an oxidation state: in a salt it's usually smaller, and in an alloy it also counts how the atoms share the space.", "Our own script averages the atoms' charges, and gives any maximum of the density on a bond between two like atoms of a non-metal or metalloid to those atoms.", "The remaining notes are on the crystal's structure and ground state.", "The gap in r²SCAN is typically 20 to 30% too narrow, by our tests."], "caution": "The crystal's structure or ground state is in some doubt; see the notes after the results.", "values": {"mean_charges_e": {"Ce": 1.99, "Zr": 2.34, "N": -1.67}, "mean_basin_volumes_Å3": {"Ce": 15.9, "Zr": 11.2, "N": 13.5}}, "structure": {"cell": {"a": 3.573, "c": 25.105}, "sites": [["Ce", "3a", 0, 0, 0], ["Zr", "6c", 0, 0, 0.2193], ["N", "6c", 0, 0, 0.1315], ["N", "6c", 0, 0, 0.3817]], "relaxed_in": "r²SCAN", "starting_structure": "a calculated one, made by putting other elements into a structure from the Materials Project or the Crystallography Open Database and relaxing it with the learned potential PET-OMat"}, "ground_state": {"method": "r²SCAN", "program": "our DFT code", "energy_above_hull_meV_per_atom": 41, "magnetic_order": "none"}, "notes_on_the_results": {"notes": ["The remaining notes are on the crystal's structure and ground state.", "The crystal lies 41 meV per atom above another structure of this formula, one from Alexandria in space group Cmcm."]}, "run_times": {"this_property": ["Our DFT code, r²SCAN single point with Bader charges (7 atoms, 512 k-points): 23 s on 4 vCPUs (Intel Xeon)."]}}